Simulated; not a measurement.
{"formula": "SrBrF", "space_group": "P4/nmm", "property": "refractive index and optical absorption", "method": {"name": "r²SCAN by independent particles, moved to HSE06's gap, without excitons, local fields, phonons or spin–orbit coupling", "program": "dft", "known_error": "In our tests on 54 crystals with direct gaps over 1.2 eV, it missed the refractive index measured below the gap by 3% on average, while Abbe numbers were about a quarter too high, and absorption near the edge was often only half the measured."}, "notes": ["The onsets rest on HSE06's gap, which is too narrow in such halides, and leave out excitons, which lower a real edge and so take back part of that error. In our tests on five, that gap lay from 1.5 eV under the measured edge of absorption to 0.3 above it.", "The remaining notes are on the crystal's structure and ground state.", "The gap of a halide in r²SCAN is typically 25 to 35% too narrow, by our tests."], "caution": "Some of these results are doubtful; see the notes after them.", "values": {"refractive_index_at_long_wavelengths": 1.75, "electronic_permittivity": 3.07, "refractive_index_at_589_nm": 1.78, "refractive_index_at_589_nm_by_polarisation": {"across c": 1.79, "along c": 1.76}, "birefringence_at_long_wavelengths": 0.026, "birefringence_at_589_nm": 0.027, "abbe_number": 45, "onset_of_direct_absorption_at_1_per_μm_eV": 6.65, "onset_above_band_gap_eV": 0.18, "onset_of_direct_absorption_at_10_per_μm_eV": 7.2, "direct_absorption_at_589_nm_per_μm": 0, "efficiency_of_an_ideal_solar_cell_0.5_μm_thick_by_direct_absorption_percent": 0.0}, "structure": {"origin_choice": 2, "cell": {"a": 4.218, "c": 7.408}, "sites": [["Sr", "2c", 0.25, 0.25, 0.1836], ["Br", "2c", 0.25, 0.25, 0.65], ["F", "2a", 0.75, 0.25, 0]], "relaxed_in": "r²SCAN", "starting_structure": "a calculated one from the Materials Project"}, "measured": ["The measured refractive index is 1.711, for light polarised along c, on a powder (Swanson et al., NBS Monograph 25, Section 10, 1972).", "The measured refractive index is 1.728, for light polarised in the basal plane, on a powder (Swanson et al., NBS Monograph 25, Section 10, 1972).", "An index that is measured with visible or near-infrared light lies above its long-wavelength limit, and the more so the nearer the light is to the gap."], "ground_state": {"method": "r²SCAN", "program": "dft", "energy_above_hull_meV_per_atom": 0, "magnetic_order": "none"}, "notes_on_the_results": {"notes": ["Every transition is moved up by 0.61 eV, which makes the least direct gap 6.47 eV, as in HSE06. That is also its band gap.", "The transition across r²SCAN's least direct gap, at Γ, is forbidden or nearly so: its Kane energy 2|p|²/m is under 0.01 eV. The first transition at that point whose mean Kane energy is 1 eV or more lies 0.16 eV higher.", "The polarisations' onsets lie close together: their spread, from where one reaches 1 per μm to where all do, is 0.06 eV.", "Up to 13 eV, the mean ε₂, smoothed, has peaks of 7.9 at 8.4 eV and 3.1 at 12.0 eV.", "Spin–orbit coupling, which is left out, narrows the least direct gap by 0.19 eV, and may move the onsets by as much."]}, "run_times": {"this_property": ["HSE06 single point with band energies (6 atoms, 75 k-points, bands at 4 k-points): 9 s on 16 vCPUs (AMD EPYC).", "r²SCAN single point with independent-particle optics, 2 runs (6 atoms, 128 k-points): 6 s (1 k-point for the optics, 27 empty bands) and 33 s (38 empty bands) on 4 vCPUs (AMD EPYC).", "Together these used 5.0 vCPU-minutes."]}}